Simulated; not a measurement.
{"formula": "AgCu3O2", "space_group": "R-3m", "property": "point defect", "of": {"defect": "Zn on Cu's site"}, "method": {"name": "HSE06 supercell at one k-point, with the atoms held where r²SCAN left them after a search in PBEsol, and corrected for its size", "program": "VASP 6.6.1, with our DFT code for the band gap and the permittivities, and pydefect 0.10.1 for the correction"}, "notes": ["Charges from +1 to −1 were calculated, in a supercell of 54 atoms whose images lie 9.8 Å apart. There, at one mean-value k-point, away from Γ, VASP relaxed nine defect structures with PBEsol, and then, with r²SCAN, the best at each charge that the defect held. A relaxation stops, often at its first step in the second functional, once it is predicted to gain under 4 meV more in the first or 8 meV in the second, and that gain is counted. One that runs out of steps may have up to 50 meV left. The size correction (after Kumagai and Oba) uses a static permittivity of 7.6 to 10.5 by axis.", "Only the nearest neighbours are listed, so longer bonds may be left out.", "The remaining notes are on the crystal's structure and ground state.", "r²SCAN binds monovalent Cu in oxides too weakly against divalent Cu and the metal, by about 0.1 eV for each Cu atom in our test against measurement. So it makes Cu₂O unstable against CuO and Cu, though the real one is stable.", "r²SCAN puts Cu's and Ag's filled d levels too high, so such a compound's gap is typically 0.8 to 1.5 eV too narrow, and can close."], "caution": "Some of these results are doubtful; see the notes after them.", "values": {"host_band_gap_eV": 1.95, "stable_charges": [1, 0, -1], "transition_levels": [{"charges": "+1/0", "above_valence_band_eV": 1.34, "below_conduction_band_eV": 0.61}, {"charges": "0/-1", "above_valence_band_eV": 1.95, "below_conduction_band_eV": 0.0}]}, "structure": {"cell": {"a": 5.671, "c": 9.123}, "sites": [["Ag", "3a", 0, 0, 0], ["Cu", "9e", 0.5, 0, 0], ["O", "6c", 0, 0, 0.2457]], "relaxed_in": "r²SCAN", "starting_structure": "a calculated one from the Open Quantum Materials Database"}, "ground_state": {"method": "r²SCAN", "program": "our DFT code", "energy_above_hull_meV_per_atom": 77, "magnetic_order": "none"}, "notes_on_the_results": {"notes": ["VASP then ran HSE06 on three of the defect's structures and on the perfect cell, with the atoms held. Those are the states that were stable in r²SCAN or might become so, and the hybrid hasn't tested any other charge. The valence-band top is the perfect cell's highest level, moved by r²SCAN's step from its k-point to the true top, and the gap of 1.9 eV is HSE06's by our DFT code.", "As the Fermi level rises through the gap, the defect's charge goes from +1 to 0, then −1. (+1/0) lies 1.34 eV above the valence-band top and 0.61 eV below the conduction-band bottom. (0/−1) lies 1.95 eV above the valence-band top and 0.00 eV below the conduction-band bottom.", "Counting from the valence-band top, the study from r²SCAN's energies, in the same gap, has (+1/0) at 1.34 eV; (0/−1) at 1.80 eV. Not all of that study's levels are settled.", "At a charge of +1, it has 2 O at 1.86 to 1.89 Å, where Cu had 2 O at 1.82 Å, and lies 0.7 Å off the site. At a charge of 0, with one unpaired electron and 46% of the atoms' spin on two Cu and one Zn, it has 2 O at 1.93 to 1.97 Å, where Cu had 2 O at 1.82 Å, and lies 0.9 Å off the site. At a charge of −1, it has 2 O at 1.96 to 2.03 Å, where Cu had 2 O at 1.82 Å, and lies 0.9 Å off the site.", "The level (0/−1) lies so near the conduction-band bottom that the charge −1 may not be stable.", "The remaining notes are on the crystal's structure and ground state.", "The crystal's relaxation moved far from the starting structure."], "on_the_method": {"known_error": "Twenty donors' levels were 0.13 eV from measured ones on average, but the eight deeper than 0.1 eV were 0.3 off and the worst 1.2."}}, "run_times": {"this_property": ["Our DFT code, r²SCAN single point (6 atoms, 5×5×5 k-mesh): 5 s on 4 vCPUs (Intel Xeon).", "Our DFT code, HSE06 single point with band energies (6 atoms, 175 k-points, bands at 4 k-points): 43 s on 16 vCPUs (AMD EPYC).", "Our DFT code, r²SCAN single point with band energies (6 atoms, 200 k-points, bands at 4 k-points): 5 s on 4 vCPUs (Intel Xeon).", "Our DFT code, r²SCAN DFPT Γ-point phonons, permittivity and Born charges with their ground state (6 atoms, 7×7×7 k-mesh, further k-points of its own for the field's response): 22 s on 16 vCPUs (AMD EPYC).", "pydefect, finite-size charge corrections, 10 runs: 2 s each on 4 vCPUs, summing to 20 s.", "Its runs, timed or not, include those on the perfect crystal, and the semilocal search for the defect's structures."]}}